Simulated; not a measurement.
{"formula": "C11H12O5N2", "space_group": "P1", "property": "refractive index and optical absorption", "method": {"name": "r²SCAN+rVV10 by independent particles, moved to HSE06's gap, without excitons, local fields, phonons or spin–orbit coupling", "program": "dft", "known_error": "In our tests on three crystals of molecules or rare-gas atoms the refractive index was 6 to 9% too high, partly because their relaxed cells are denser than the measured ones."}, "notes": ["Local fields, which are strong in a molecule or a molecular ion, would lower the index most along its bonds, and can halve the birefringence, though they hardly changed a carbonate's.", "The onsets rest on HSE06's gap, which is too narrow in such crystals, and leave out excitons, which lower a real edge and so take back much of that error, or reverse it. In our two tests, that gap lay 0.3 and 0.4 eV above the measured edge of absorption.", "Coordinates of k are in the reciprocal axes of the conventional cell.", "The remaining notes are on the crystal's structure and ground state.", "In a crystal of molecules, the gap in r²SCAN+rVV10 was typically 35 to 45% narrower than by G₀W₀ in our tests."], "structure": {"cell": {"a": 4.817, "b": 6.034, "c": 9.695, "alpha": 99.78, "beta": 100.5, "gamma": 89.76}, "sites": [["C", "1a", 0, 0, 0], ["C", "1a", 0.0086, 0.8931, 0.4697], ["C", "1a", 0.0332, 0.8547, 0.2182], ["C", "1a", 0.1265, 0.0036, 0.1406], ["C", "1a", 0.1791, 0.9349, 0.6172], ["C", "1a", 0.4535, 0.5223, 0.9334], ["C", "1a", 0.5161, 0.4119, 0.5552], ["C", "1a", 0.5871, 0.4037, 0.7104], ["C", "1a", 0.6842, 0.693, 1.0082], ["C", "1a", 0.7794, 0.8483, 0.9351], ["C", "1a", 0.8165, 0.698, 0.1501], ["H", "1a", 0.067, 0.1197, 0.9404], ["H", "1a", 0.1057, 0.0893, 0.6744], ["H", "1a", 0.1358, 0.7978, 0.6714], ["H", "1a", 0.2906, 0.1275, 0.1936], ["H", "1a", 0.2527, 0.566, 0.966], ["H", "1a", 0.3704, 0.8958, 0.3878], ["H", "1a", 0.2885, 0.4064, 0.5171], ["H", "1a", 0.4051, 0.9467, 0.6181], ["H", "1a", 0.5083, 0.3545, 0.9553], ["H", "1a", 0.5987, 0.5708, 0.5364], ["H", "1a", 0.6167, 0.2753, 0.496], ["H", "1a", 0.6812, 0.8498, 0.8256], ["O", "1a", 0.3998, 0.5164, 0.7824], ["O", "1a", 0.4801, 0.4764, 0.2056], ["O", "1a", 0.748, 0.8777, 0.4478], ["O", "1a", 0.7879, 0.3126, 0.7695], ["O", "1a", 0.9162, 0.4387, 0.3013], ["N", "1a", 0.1561, 0.8751, 0.3626], ["N", "1a", 0.7329, 0.5269, 0.2258]], "relaxed_in": "r²SCAN+rVV10", "starting_structure": "a measured one from the Crystallography Open Database"}, "values": {"refractive_index_at_long_wavelengths": 1.72, "electronic_permittivity": 2.97, "refractive_index_at_589_nm": 1.77, "refractive_index_at_589_nm_by_polarisation": {"at 39° from b": 1.6, "at 31° from a": 1.82, "at 24° from c": 1.87}, "birefringence_at_long_wavelengths": 0.233, "birefringence_at_589_nm": 0.264, "abbe_number": 21, "onset_of_direct_absorption_at_1_per_μm_eV": 3.73, "onset_above_band_gap_eV": 0.04, "onset_of_direct_absorption_at_10_per_μm_eV": 3.78, "direct_absorption_at_589_nm_per_μm": 0, "efficiency_of_an_ideal_solar_cell_0.5_μm_thick_by_direct_absorption_percent": 0.4}, "ground_state": {"method": "r²SCAN+rVV10", "program": "dft", "energy_above_hull_meV_per_atom": 306, "magnetic_order": "none"}, "notes_on_the_results": {"notes": ["Every transition is moved up by 0.93 eV, which makes the least direct gap 3.73 eV, as in HSE06. The band gap in HSE06 is 3.69 eV, and without phonons nothing is absorbed between the two.", "The transition across r²SCAN+rVV10's least direct gap, at the zone-boundary point k = (0, 0.5, 0), is weak: its Kane energy 2|p|²/m is 0.13 eV, as a mean over polarisations. The first transition at that point whose mean Kane energy is 1 eV or more lies 1.63 eV higher. But absorption is strong just above that gap, so the transition across the least direct gap doesn't describe the edge.", "The polarisations' onsets lie close together: their spread, from where one reaches 1 per μm to where all do, is 0.04 eV.", "Up to 11 eV, the mean ε₂, smoothed by 0.1 eV, has 5 peaks, of which the lowest in energy and the most prominent are 0.76 at 3.8 eV, 1.4 at 4.4 eV, 4.0 at 5.5 eV and 1.8 at 8.0 eV.", "The remaining notes are on the crystal's structure and ground state.", "Its volume ends 5% smaller than in the measured structure from which it began. The calculation leaves out thermal and zero-point expansion."]}, "run_times": {"this_property": ["HSE06 single point with band energies (30 atoms, 36 k-points, bands at 5 k-points): 44 s on 16 vCPUs (Intel Xeon).", "r²SCAN+rVV10 single point with independent-particle optics (30 atoms, 72 k-points, 36-point k-mesh for the optics, 118 bands, k·p interpolation between the k-points): 17 s on 16 vCPUs (AMD EPYC).", "r²SCAN+rVV10 single point with independent-particle optics (30 atoms, 72 k-points, 1 k-point for the optics, 42 empty bands): 14 s on 16 vCPUs (AMD EPYC).", "Together these used 20 vCPU-minutes."]}}